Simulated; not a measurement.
{"formula": "Ra3Np2N6", "space_group": "I4/mmm", "property": "orbital make-up of the electronic states", "method": {"name": "r²SCAN, with Löwdin's projections of the states", "program": "our DFT code", "known_error": "In our tests on 61 crystals, our DFT code and VASP agreed within 0.05 eV on a centre and 1 point on a share nine times in ten, but another choice of orbitals often changes a share by 10 to 60% of itself, and typically moves a centre by 0.1 eV, or by 0.3 for an early metal's d and 0.7 for a metal's p."}, "notes": ["Our DFT code projects the states on free atoms' orbitals, made orthogonal by Löwdin's method, and our own script averages over energy, so counts and shares are approximate.", "A shell's centre is the mean energy of the middle 80% of its filled states, over all its element's atoms, and its marks are the means around their 10% and 90% points. Its count includes its share of the bonds, so a formally empty shell has one too.", "What a shell has below the lowest energy that is counted, as in the 2s bands of N, O and F, is left out, so its count can be short.", "Energies are from the Fermi level, and states are counted down to −12 eV. A shell may have gaps between its marks, so its centre is a mean and needn't be a level. Weight in a distant band can pull a mark far out, and the centre too.", "In reality the 5f states of Np are much changed by spin–orbit coupling and by correlation, which are left out, so their figures are only a rough guide.", "Densities of states are of both spins, and are converged to about 5%, except beside narrow peaks and in dips. Those at the Fermi level are averaged over about 0.1 eV, so beside a steep edge they take in its tail.", "The rest of the states lies in shells that aren't named, such as most elements' outer s, or in no orbital, as between the atoms. Most metals' empty p shells aren't projected on, so their neighbours' counts and shares take in part of that weight.", "The empty d shell of Ra is projected on for the shares, and not for the counts.", "The d shells of Ra and Np are wide enough to take in part of the neighbours' states, so their weight in the filled states and at the Fermi level can be too high.", "The remaining notes are on the crystal's structure and ground state.", "Nearly all the compounds of Ra from which the hull is built are copies of like elements' compounds, so a missing competing phase is likelier than usual.", "A partly filled 5f shell has several states in r²SCAN, and a calculation can end in one that is up to 0.1 eV per atom above the lowest, with another gap and another ranking of the magnetic orders. In our tests, r²SCAN's volumes for metals with moments on uranium, plutonium or americium ran from 6% too small to 15% too large.", "The ground state's moments on neptunium are the spins alone, without the orbital moments that spin–orbit coupling brings. The real moments on neptunium, and their order, may be quite different, and in many such metals they vanish.", "DFT can miss strong correlation in the 5f bands of neptunium, so the real states at the Fermi level may be quite different.", "r²SCAN can give a metal moments that are too large, or that the real one lacks, and can choose the wrong order."], "structure": {"cell": {"a": 4.335, "c": 23.081}, "sites": [["Ra", "2a", 0, 0, 0], ["Ra", "4e", 0, 0, 0.1865], ["Np", "4e", 0, 0, 0.4024], ["N", "4e", 0, 0, 0.3167], ["N", "8g", 0, 0.5, 0.091]], "relaxed_in": "r²SCAN", "starting_structure": "a guess, made by putting other elements into another crystal's structure, with its cell estimated from like compounds, by learned potentials and a fit to DFT's volumes"}, "values": {"filled_shells": {"Np 6d": {"electrons_per_atom": 2.3, "centre_eV": -3.31, "lower_mark_eV": -10.3, "upper_mark_eV": -1.2}, "Np 5f": {"electrons_per_atom": 3.9, "centre_eV": -1.2, "lower_mark_eV": -2.6, "upper_mark_eV": -0.3}, "N 2p": {"electrons_per_atom": 3.9, "centre_eV": -1.85, "lower_mark_eV": -3.3, "upper_mark_eV": -0.5}}, "states_at_the_fermi_level_per_eV_per_atom": 0.56, "mean_states_per_eV_per_atom_in_ranges_from_the_fermi_level": {"−1.5 to 0 eV": 0.93, "−0.3 to 0 eV": 0.84, "0 to 0.3 eV": 0.3, "0 to 1.5 eV": 0.21}, "shares_at_the_fermi_level_percent": {"N 2p": 48, "Np 5f": 30, "Ra 6d": 6, "Np 6d": 6, "the rest": 10}, "states_at_the_fermi_level_per_eV_per_atom_of_its_element": {"Ra 6d": 0.13, "Np 6d": 0.18, "Np 5f": 0.93, "N 2p": 0.49}}, "ground_state": {"method": "r²SCAN", "program": "our DFT code", "energy_above_hull_meV_per_atom": 36, "magnetic_order": "antiferromagnetic"}, "notes_on_the_results": {"notes": ["Within 1.5 eV of the Fermi level the density of states, per eV and atom and averaged over about 0.1 eV, is highest (1.45) at −0.35 eV. It stays above half of that from −1.18 to −0.18 eV. Unaveraged, it is under 0.002, as in a gap or a very light band, from about +0.33 to +0.93 eV."]}, "run_times": {"this_property": ["Our DFT code, r²SCAN single point with density of states, 2 runs (22 atoms, 6×6×6 k-mesh, 11×11×11 k-mesh for the density of states, spin-polarised): 3.2 to 3.7 min each on 16 vCPUs (Intel Xeon).", "Of these, the runs added for the analysis of the shells (methods run: r²SCAN) used 51 vCPU-minutes.", "Of these, the runs added for the analysis of the Fermi level (methods run: r²SCAN) used 59 vCPU-minutes.", "A calculation may also rest on runs that weren't added for it."]}}